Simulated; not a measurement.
{"formula": "CdO", "space_group": "Fm-3m", "property": "point defect", "of": {"defect": "S on O's site"}, "method": {"name": "r²SCAN supercell at one k-point, searched from several starting structures in PBEsol, relaxed in VASP, given its energies by single points in our DFT code, corrected for its size, and set against HSE06's band edges, with VASP's changes of energy in a larger supercell of 128 atoms", "program": "VASP 6.6.1 for the supercells' structures, with our DFT code for their energies, our DFT code for the band edges and the permittivity, and pydefect 0.10.1 for the correction", "known_error": "This sort of defect wasn't checked systematically, but donors' levels deeper than 0.1 eV were 0.4 eV from measured ones on average, and anion vacancies' 0.6 eV; formation energies were 0.5 eV off for Schottky and Frenkel pairs, nearly all in halides, and a like calculation of neutral oxygen vacancies was 0.8 eV off; those tests had no larger supercell and no host whose gap r²SCAN closes. All those tests but the oxygen vacancies' had VASP's energies for the supercells, and not our DFT code's. The cells weren't relaxed again in our DFT code, which would usually change the energies only slightly."}, "notes": ["O₂ is taken as no richer than at 1000 K and 1 bar, and all else is at 0 K.", "The remaining notes are on the crystal's structure and ground state.", "The gap of an oxide of Zn, Cd, In or tetravalent Sn in r²SCAN is often half the real one."], "caution": "Some of these results are doubtful; see the notes after them.", "values": {"host_band_gap_eV": 0.9, "stable_charges": [2, 0], "further_charges_may_be_stable": true, "transition_levels": [{"charges": "+2/0", "above_valence_band_eV": 0.01, "below_conduction_band_eV": 0.89}], "formation_energy_with_fermi_level_at_valence_band_top_eV": {"+2": 1.09, "+1": 1.19, "0": 1.11}, "formation_energy_with_fermi_level_in_mid_gap_eV": 1.11, "growth_for_these_energies": {"favours_the_defect": "most", "chemical_potentials_from_elements_at_0_K_eV": {"S": -1.0, "O": -1.9}, "in_equilibrium_with": ["solid CdS from the Materials Project"]}}, "structure": {"cell": {"a": 4.706}, "sites": [["Cd", "4a", 0, 0, 0], ["O", "4b", 0.5, 0.5, 0.5]], "relaxed_in": "r²SCAN", "starting_structure": "a measured one from the Crystallography Open Database"}, "ground_state": {"method": "r²SCAN", "program": "our DFT code", "energy_above_hull_meV_per_atom": 0, "magnetic_order": "none"}, "notes_on_the_results": {"notes": ["Charges from +2 to −2 were calculated, in a supercell of 54 atoms whose images lie 10.0 Å apart. There, at one mean-value k-point, away from Γ, VASP relaxed 16 defect structures with PBEsol, and then, with r²SCAN, the best at each charge that the defect held. A relaxation stops, often at its first step in the second functional, once it is predicted to gain under 4 meV more in the first or 8 meV in the second, and that gain is counted. One that runs out of steps may have up to 50 meV left. The size correction (after Kumagai and Oba) uses a static permittivity of 17.4. That permittivity may not be converged.", "Aligned by the mean electrostatic potential, HSE06's valence-band top lies 0.71 eV below r²SCAN's, and its conduction-band bottom 0.13 eV above r²SCAN's, whose gap is 0.06 eV with the supercell's settings. Unless it is said below, a deep level stays put while those edges move, so its depth changes by that edge's shift.", "The formation energies and levels are from single points in our DFT code with r²SCAN, at the same k-point, on the structures that VASP relaxed: the perfect cell's and the defect's at charges of +2, +1 and 0. The elements' energies are our DFT code's too, as the chemical potentials are. The structures, the spins, the orbitals that decide which states count and the changes in the larger supercell are VASP's. So are r²SCAN's own gap and band edges above.", "With r²SCAN, VASP also relaxed the states that are stable or nearly so in a larger supercell, of 128 atoms whose images lie 13.3 Å apart, and corrected them likewise. That changed their energies by −0.21 eV at +2, +0.02 eV at +1 and −0.09 eV at 0. The results include those changes, while the structures and any other state's energy are the first cell's. Counting from the valence-band top, the first cell alone gave no level in the gap.", "The level (+2/0) takes more than one electron at once, but there the charge +1 lies 0.09 eV higher, so near that a negative U isn't shown.", "At a charge of 0, it has 6 Cd at 2.50 Å, where O had 6 Cd at 2.35 Å. At a charge of +2, it has 1 O at 1.78 Å and 4 Cd at 2.53 Å, where O had 6 Cd at 2.35 Å (of which 2 Cd are now 2.76 Å away), and lies 0.4 Å off the site, and one O atom has moved 1.1 Å towards the defect's site.", "That near the valence-band top, and at so high a charge, (+2/0) may not lie in the gap at all, given the error of the correction for the cell's size.", "The level (+2/0) lies inside r²SCAN's own valence band, and would leave the gap if it moved with that edge to HSE06's. An electron that might trap itself beside it wasn't sought. Only the nearest neighbours are listed, so longer bonds may be left out.", "The remaining notes are on the crystal's structure and ground state.", "Learned potentials relaxed some other structures of this formula and put them higher, and DFT didn't calculate them, so one may still be lower."]}, "run_times": {"this_property": ["Our DFT code, r²SCAN single point, 6 runs: from 4 s (2 atoms, 7×7×7 k-mesh) to 33 s (54 atoms, 1 k-point, spin-polarised, charged cell) on 4 vCPUs, summing to 81 s.", "Our DFT code, r²SCAN single point with band energies, 3 runs (2 atoms): from 6 s (10×10×10 k-mesh, bands at 5 k-points) to 7 s (10×10×10 k-mesh, bands at 146 k-points) on 4 vCPUs (Intel Xeon), summing to 19 s.", "Our DFT code, HSE06 single point (2 atoms, 8×8×8 k-mesh): 4 s on 16 vCPUs (AMD EPYC).", "Our DFT code, r²SCAN DFPT Γ-point phonons, permittivity and Born charges with their ground state (2 atoms, 10×10×10 k-mesh, further k-points of its own for the field's response): 27 s on 4 vCPUs (Intel Xeon).", "pydefect, finite-size charge corrections, 16 runs: 2 to 3 s each on 4 vCPUs, summing to 34 s.", "Its runs, timed or not, include those on the perfect crystal, and any on an element, but not those behind its hull of competing phases."]}}